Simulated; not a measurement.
{"formula": "ZnInGaO4", "space_group": "Cmcm", "property": "point defect", "of": {"defect": "Mg on Ga's site"}, "method": {"name": "HSE06 supercell at one k-point, with the atoms held where r²SCAN left them after a search in PBEsol, and corrected for its size", "program": "VASP 6.6.1, with our DFT code for the band gap and the permittivities, and pydefect 0.10.1 for the correction", "known_error": "Only two deep acceptors' levels were checked, which were 0.06 and 0.13 eV deeper than measured; it binds localised holes less deeply than our study in r²SCAN, by up to 2 eV in the widest gaps."}, "notes": ["Charges from +1 to −1 were calculated, in a supercell of 84 atoms whose images lie 9.8 Å apart. There, at one mean-value k-point, away from Γ, VASP relaxed eight defect structures with PBEsol, and then, with r²SCAN, the best at each charge that the defect held. A relaxation stops, often at its first step in the second functional, once it is predicted to gain under 4 meV more in the first or 8 meV in the second, and that gain is counted. One that runs out of steps may have up to 50 meV left. The size correction (after Kumagai and Oba) uses a static permittivity of 9 to 23 by axis.", "The remaining notes are on the crystal's structure and ground state.", "The gap of an oxide of Zn, Cd, In or tetravalent Sn in r²SCAN is often half the real one."], "caution": "Some of these results are doubtful; see the notes after them.", "values": {"stable_charges": null, "transition_levels": null}, "structure": {"cell": {"a": 5.797, "b": 8.96, "c": 6.419}, "sites": [["Zn", "4c", 0, 0.3383, 0.25], ["In", "4a", 0, 0, 0], ["Ga", "4c", 0, 0.6536, 0.25], ["O", "8f", 0, 0.2367, 0.5119], ["O", "8g", 0.2389, 0.5086, 0.25]], "relaxed_in": "r²SCAN", "starting_structure": "a calculated one from the Alexandria database"}, "ground_state": {"method": "r²SCAN", "program": "our DFT code", "energy_above_hull_meV_per_atom": 62, "magnetic_order": "none"}, "notes_on_the_results": {"notes": ["VASP then ran HSE06 on four of the defect's structures and on the perfect cell, with the atoms held. Those are the states that were stable in r²SCAN or might become so, and the hybrid hasn't tested any other charge. The valence-band top is the perfect cell's highest level, moved by r²SCAN's step from its k-point to the true top, and the gap of 2.7 eV is HSE06's by our DFT code.", "Its levels in HSE06 aren't settled, since not every run finished soundly.", "Counting from the valence-band top, the study from r²SCAN's energies, in the same gap, has (+1/0) unsettled at 0.71 eV; (0/−1) at 1.27 eV. That study's energy at a charge of 0 isn't plain r²SCAN's, whose self-interaction tends to spread a carrier. The trapped hole's energy is taken from its orbital, as calculated in the same structure without that carrier. Not all of that study's levels are settled.", "These further numbers aren't settled. By HSE06's own states, at +1, 0 and −1, (+1/0) lies 0.50 eV above the valence-band top, and (0/−1) lies 0.96 eV above the valence-band top.", "The remaining notes are on the crystal's structure and ground state.", "Another structure of this formula, one from the Materials Project in space group R3m, lies 40 meV per atom below the crystal."]}, "run_times": {"this_property": ["Our DFT code, r²SCAN single point (14 atoms, 60 k-points): 9 s on 4 vCPUs (AMD EPYC).", "Our DFT code, HSE06 single point (14 atoms, 64 k-points): 37 s on 16 vCPUs (AMD EPYC).", "Our DFT code, r²SCAN single point with band energies (14 atoms, 180 k-points, bands at 4 k-points): 11 s on 4 vCPUs (AMD EPYC).", "Our DFT code, r²SCAN DFPT Γ-point phonons, permittivity and Born charges with their ground state (14 atoms, 96 k-points, further k-points of its own for the field's response): 45 s on 16 vCPUs (AMD EPYC).", "pydefect, finite-size charge corrections, 15 runs: 2 to 4 s each on 4 vCPUs (AMD EPYC), summing to 49 s.", "Its runs, timed or not, include those on the perfect crystal, and the semilocal search for the defect's structures."]}}